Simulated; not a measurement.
{"material": "amorphous Si₅₄B₄₆ oxynitride with 10% N", "nominal_atomic_percent": {"B": 17.13, "N": 6.28, "O": 56.49, "Si": 20.11}, "how_its_cells_were_made": "The learned potential PET-MAD-S 1.6 cooled 6 melts of about 99 atoms (starting temperature 4200 to 4400 K) at 120 K/ps, with its pressure corrected to DFT's, to 45% of their starting temperature, and then to 300 K in a few ps. VASP, in r²SCAN+rVV10 without spin, then relaxed each glass's atoms and volume at 0 K. Springs kept the hot anions from pairing. So fast a quench leaves more disorder than a real glass has, and the composition may really crystallise or unmix.", "caution": "Some of these results are doubtful; see the notes after them.", "cell": "Number 3 of 6. One cell's values scatter about the glass's.", "atoms_in_the_cell": {"B": 17, "N": 7, "O": 55, "Si": 20}, "structure": {"method": "A learned potential's quench, last relaxed in r²SCAN+rVV10 by our DFT code.", "cubic_cell_side_angstrom": 11.275, "positions_angstrom": {"B": [[4.23, 4.11, 3.18], [2.81, 5.13, 1.63], [10.51, 9.84, 4.21], [9.33, 6.23, 7.63], [5.13, 9.37, 7.45], [0.98, 1.16, 0.14], [5.22, 10.43, 11.25], [11.17, 1.07, 7.15], [6.96, 7.07, 4.3], [5.05, 3.68, 7.3], [7.61, 10.31, 1.21], [3.2, 10.59, 4.11], [2.38, 8.46, 3.41], [9.96, 6.45, 0.83], [4.51, 0.83, 2.47], [1.37, 3.37, 4.93], [4.91, 11.1, 5.81]], "N": [[6.49, 10.82, 0.38], [9.01, 6.74, 1.95], [4.0, 10.27, 10.95], [10.33, 9.17, 5.51], [8.06, 8.04, 4.26], [3.25, 3.91, 2.04], [11.12, 7.15, 0.62]], "O": [[5.73, 7.33, 4.83], [3.17, 6.47, 5.41], [2.36, 6.19, 1.16], [8.87, 6.01, 8.88], [5.91, 3.09, 6.43], [1.44, 8.64, 7.01], [4.78, 3.19, 8.56], [5.1, 4.18, 11.02], [1.14, 6.78, 9.11], [7.49, 4.22, 10.16], [2.08, 8.79, 0.83], [1.93, 9.25, 9.54], [9.1, 4.1, 5.26], [0.06, 1.8, 10.64], [3.69, 8.0, 3.39], [8.8, 7.24, 6.85], [5.38, 0.95, 5.27], [6.83, 5.09, 1.31], [4.42, 4.81, 6.86], [3.22, 5.17, 9.5], [1.41, 11.18, 11.19], [1.51, 1.9, 1.21], [0.88, 4.13, 9.53], [3.53, 0.26, 3.2], [9.86, 2.05, 3.66], [0.36, 11.06, 7.17], [8.21, 0.19, 1.73], [4.19, 1.55, 1.35], [4.88, 3.11, 3.82], [1.13, 2.08, 4.56], [7.14, 5.85, 3.72], [11.11, 11.07, 4.12], [3.07, 2.8, 10.66], [10.79, 8.84, 8.33], [4.41, 5.44, 3.42], [10.32, 5.39, 7.14], [10.07, 9.23, 3.06], [9.56, 5.33, 0.06], [7.34, 2.45, 4.3], [9.72, 3.45, 9.38], [1.35, 7.68, 2.99], [5.51, 10.52, 6.92], [10.39, 1.47, 6.1], [0.27, 1.99, 8.07], [8.74, 4.07, 2.67], [2.65, 3.79, 5.23], [3.82, 10.44, 5.32], [0.39, 4.32, 4.99], [2.17, 9.74, 3.82], [4.82, 8.31, 7.97], [7.85, 9.05, 1.6], [5.85, 0.72, 2.67], [1.82, 5.11, 7.28], [6.87, 2.46, 0.79], [10.23, 6.5, 4.8]], "Si": [[10.94, 1.31, 4.58], [10.36, 5.07, 5.54], [1.2, 7.54, 1.36], [9.34, 7.75, 5.39], [6.62, 3.96, 0.19], [4.05, 3.83, 9.86], [8.8, 8.27, 2.68], [1.73, 5.32, 8.88], [7.98, 5.46, 2.37], [0.03, 9.5, 6.89], [2.97, 2.51, 0.98], [5.88, 2.44, 4.95], [11.2, 2.83, 9.41], [8.75, 3.16, 3.99], [2.38, 9.88, 10.96], [1.07, 8.31, 8.6], [4.28, 6.81, 4.3], [8.99, 4.78, 9.94], [2.99, 5.08, 6.2], [6.81, 0.97, 1.36]]}}, "density": {"method": "The volume that VASP's r²SCAN+rVV10 gave after the learned potential's quench.", "known_error": "It was 4% from the measured density (root mean square) in 45 oxide glasses and dense films.", "g_per_cm3": 2.0}, "thermal_conductivity": {"method": "Calculated by the harmonic theory of Allen and Feldman, in r²SCAN+rVV10 without spin, by our plane-wave PAW DFT code. That relaxed the cell's atoms again at its volume, to 0.003 eV/Å, and found its force constants by perturbation theory, at 500 eV and Γ. They were interpolated to 4×4×4 wavevectors, with the long-ranged forces of the Born charges. A mode's diffusivity sums its couplings to the others by the heat flux, and we gave that sum's delta function a Gaussian's standard deviation of 1.7 meV, which is four spacings of the lower half of the modes. The modes have Bose–Einstein statistics, and the structure is frozen at every temperature. Anharmonicity, the long free paths of sound waves, any electrons' heat and a film's interfaces are left out.", "known_error": "It usually reads low, and it failed its check on films. For about 55 bulk oxide glasses at room temperature, it gave a median 0.8 of the measured value, and 0.65 to 1.1 for eight in ten. About a quarter of those were measured as diffusivities, which we multiplied by our own heat capacities. For 19 oxide and nitride films the median was 0.8 too, but that range was 0.5 to 1.6, and it predicted the changes between one laboratory's films no better than assuming none. In–Zn and In–Ga–Zn oxides read 0.45 to 0.75, and no oxide of Hf or Zr could be checked. Other temperatures are nearly unchecked, and the cold values can be much lower still, as Si₃N₄'s was at 100 K.", "at_300_k_w_per_m_k": 0.721, "along_x_y_and_z_at_300_k_w_per_m_k": [0.663, 0.875, 0.625], "by_temperature_w_per_m_k": {"100 K": 0.365, "150 K": 0.498, "200 K": 0.594, "250 K": 0.666, "300 K": 0.721, "400 K": 0.8, "500 K": 0.852, "600 K": 0.888}}, "dielectric_response": {"method": "Perturbation theory in r²SCAN+rVV10 by our DFT code, on a shifted 2×2×2 mesh, with the ions' part from the harmonic modes at Γ. One soft mode can dominate that part in a cell.", "known_error": "These weren't themselves checked against measurements. In 356 oxide cells both constants were a median 2% above those of a method in VASP, whose static constant erred by about 25% against measured oxides. That one was 1.6 to 1.8 times too high for five of nine films with much La or Zr, and only 0.4 to 0.6 of the four highest measured constants, those of Nb₂O₅, SrTa₂O₆, LaLuO₃ and a bismuth borate.", "electronic_dielectric_constant": 2.21, "static_dielectric_constant": 3.78, "mean_born_charges_e": {"B": 2.1, "N": -1.85, "O": -1.58, "Si": 3.22}}, "notes_on_the_results": {"caution": ["In this cell, as last relaxed in r²SCAN+rVV10 by our DFT code, boron has only two neighbours within 2 Å at 3 of 17 sites. The learned potential's fast quench often leaves such atoms, which a real glass needn't have. In r²SCAN+rVV10, cells with them typically have a harmonic mode at 1,800 to 2,100 cm⁻¹, which cells without them lack."]}, "run_times": ["r²SCAN+rVV10 relaxation, perturbation theory with a field and Allen–Feldman sums in our DFT code (99 atoms): 423 s on 16 vCPUs (AMD EPYC)."]}